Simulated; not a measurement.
{"formula": "YFe2C2", "space_group": "Fddd", "property": "plasma frequency and Fermi velocity", "method": {"name": "r²SCAN", "program": "The DFT code and BoltzTraP2 26.3.1", "known_error": "In our tests on 28 metals, its plasma frequencies missed the measured ones by 13% in the median and were mostly too high, most of all in the magnets Fe and FeSn, at 1.7 and 2.6 times the measured."}, "notes": ["BoltzTraP2 interpolated the bands from 343 irreducible k-points. The sums over the Fermi surface are at 300 K, without spin–orbit coupling. The plasma frequency is Drude's, unscreened. All electrons are taken to have one mean free path λ, which isn't calculated. Correlations that make electrons heavier are left out.", "The remaining notes are on the crystal's structure and ground state.", "r²SCAN puts the magnetic metals Cr, Fe and Co too low in energy beside many of their compounds, so one that has been made can seem unstable, most of all where that element is among its competing phases."], "values": {"plasma_frequency_eV": 3.1, "rms_fermi_velocity_1e5_m_per_s": 2.6, "resistivity_times_mean_free_path_1e-16_ohm_m2": 14.8, "lowest_plasma_frequency_eV": 2.46, "highest_plasma_frequency_eV": 3.95, "resistivity_times_mean_free_path_along_best_axis_1e-16_ohm_m2": 9.61, "resistivity_times_mean_free_path_along_worst_axis_1e-16_ohm_m2": 20.4}, "structure": {"origin_choice": 2, "cell": {"a": 5.907, "b": 8.37, "c": 8.938}, "sites": [["Y", "8a", 0.125, 0.125, 0.125], ["Fe", "16g", 0.125, 0.125, 0.4911], ["C", "16f", 0.125, 0.4381, 0.125]], "relaxed_in": "r²SCAN", "starting_structure": "a calculated one from the Alexandria database"}, "ground_state": {"method": "r²SCAN", "program": "dft", "energy_above_hull_meV_per_atom": 121, "magnetic_order": "none"}, "notes_on_the_results": {"notes": ["The plasma frequency is 3.95 eV along a, 2.69 along b and 2.46 along c, with a root mean square of 3.10. On their own k-mesh, these sums have 0.60 states per eV and atom at the Fermi level.", "The resistivity times λ is 9.61 × 10⁻¹⁶ Ω m² along a, 19.9 along c and 20.4 along b, with a harmonic mean of 14.8."]}, "run_times": {"this_property": ["r²SCAN single point with band energies, 3 runs (10 atoms, 8×8×8 k-mesh): from 7 s (bands at 125 k-points) to 10 s (bands at 320 k-points) on 16 vCPUs (AMD EPYC), summing to 26 s.", "BoltzTraP2, band interpolation and Boltzmann transport, 2 runs (10 atoms, 6 bands): 5 s (125 irreducible k-points) and 7 s (343 irreducible k-points) on 4 vCPUs (Intel Xeon).", "Together these used 7.7 vCPU-minutes."]}}